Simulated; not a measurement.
{"formula": "CsSnBi", "space_group": "P6_3mc", "property": "band gap under pressure", "method": {"name": "r²SCAN+rVV10, from cells of slightly less and more volume with the shape and atoms relaxed, at 0 K", "program": "dft", "known_error": "In our tests of r²SCAN on nine mostly stiff crystals without moments, the gap's dE/d ln V was on average 1.0 eV from the measured one and its dE/dP 7 meV per GPa, though a soft crystal's error per GPa can be many times that."}, "notes": ["The remaining notes are on the crystal's structure and ground state.", "The ground state's two gaps alone don't show whether spin–orbit coupling has inverted the bands.", "Without spin–orbit coupling, the gap in r²SCAN+rVV10 of a compound of Pb, Bi or Po can be far wider than the real one, as it is in PbTe and Bi₂Te₃."], "caution": "Some of these results are doubtful; see the notes after them.", "structure": {"cell": {"a": 4.575, "c": 14.146}, "sites": [["Cs", "2b", "1/3", "2/3", 0], ["Sn", "2a", 0, 0, 0.2024], ["Bi", "2b", "1/3", "2/3", 0.3035]], "relaxed_in": "r²SCAN+rVV10", "starting_structure": "a calculated one from the Alexandria database"}, "values": {"gap_slope_with_pressure_meV_per_GPa": -15.9, "gap_slope_with_log_volume_eV": 0.36, "least_direct_gap_slope_with_log_volume_eV": 0.04, "hydrostatic_bulk_modulus_GPa": 22.6}, "ground_state": {"method": "r²SCAN+rVV10", "program": "dft", "energy_above_hull_meV_per_atom": 12, "band_gap_eV": 0.21, "band_gap_with_spin_orbit_eV": 0.15, "magnetic_order": "none"}, "notes_on_the_results": {"notes": ["With 1% less and more volume (steps of 0.01 in ln V), and the shape and atoms relaxed, the pressure changes by +0.23 and −0.22 GPa, which is a bulk modulus of 22.6 GPa. Each 1% of volume changes a by 0.31% and c by 0.38%.", "The r²SCAN+rVV10 gap changes by −3 meV when squeezed and by +4 meV when stretched, so dE/d ln V is 0.36 eV and dE/dP is −15.9 meV per GPa.", "The least direct gap changes by +1 meV when squeezed and by +2 meV when stretched, so its dE/d ln V is 0.04 eV and its dE/dP is −1.6 meV per GPa. The two sides differ, so that slope is rough.", "A slope of under 1 eV in the volume is within the method's error, so even its sign is unsure.", "Spin–orbit coupling may invert the bands, and these values, which leave it out, could then be far off.", "The remaining notes are on the crystal's structure and ground state.", "The crystal lies 12 meV per atom above another structure of this formula, one from our own calculations in space group Imm2."]}, "run_times": {"this_property": ["r²SCAN+rVV10 relaxation in a fixed cell, 5 runs (6 atoms, 192 k-points): from 13 s (1 step) to 29 s (4 steps) on 4 vCPUs (Intel Xeon), summing to 98 s.", "r²SCAN+rVV10 single point with band energies, 3 runs (6 atoms, 147 k-points, bands at 60 k-points): 21 to 22 s each on 4 vCPUs (Intel Xeon), summing to 64 s.", "Together these used 11 vCPU-minutes."]}}